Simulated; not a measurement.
{"material": "Sn(100) on WB(110) (α-MoB structure)", "family": "metal films on borides", "design": {"metal": "Sn(100)", "substrate": "WB(110)"}, "interface": "Sn(100) on WB(110) (α-MoB structure)", "metal_structure": "β-tin", "model": "A clean film on a clean face, at 0 K. It is strained to a common cell with at least six of its atoms to a layer, and never to a smaller one or a multiple of that, even where the two lattices match, so it usually meets the face at many different sites. The work of adhesion is the work to part them, or twice the metal's surface energy if that is less. The contact angle follows from it by the Young–Dupré equation.", "method": "r²SCAN+rVV10 with PAW at 450 eV, in the DFT code. The learned potential PET-MAD searched for the face's reconstruction and the film's placing, and DFT relaxed the lowest that it found, with the ceramic's lower half held and the film's outer layers rigid. There is no dipole correction. Each material's crystal and surface energy, and an insulator's band edges, were calculated once beforehand, and aren't among this design's timed runs.", "check_against_measurements": {"summary": "The work of adhesion was compared with published wetting, mostly read at second hand (Samsonov 1973, Passerone 2006 and 2007, and others). Nearly all is of liquid drops, whose works were divided by 0.78, the median ratio of the liquids' measured tensions to the calculated surface energies. On 18 pairs, changes were 1.21 J/m² off, against 1.36 for predicting none. All 18 were calculated to wet fully, though 13 were measured at over 90°, perhaps on oxidised faces. Each value is then twice the metal's surface energy, whatever the substrate. With one disputed pair, Cu on TiB₂, the method is no better than predicting no change. The height is unchecked. Those pairs are all on TiB₂, ZrB₂ and HfB₂, so the other borides are unchecked, as are films of Sb, Bi and compounds.", "properties": {"work of adhesion": {"bar": "missed, with an error in a change of 1.21 J/m² where at most 0.45 was allowed, and 55% of signs right where 80% were needed", "least_change_taken_as_resolved": "1.3 J/m²"}}}, "caution": "Some of these results are doubtful; see the notes after them.", "work_of_adhesion_J_per_m2": 1.19, "work_to_part_J_per_m2": 1.63, "work_to_part_before_sides_relax_J_per_m2": 2.32, "work_to_part_by_PET_MAD_J_per_m2": 1.33, "given_back_as_sides_relax_J_per_m2": {"film": 0.38, "ceramic": 0.31}, "contact_angle_degrees": 0, "metal_surface_energy_J_per_m2": 0.59, "ceramic_surface_energy_mean_of_both_faces_J_per_m2": 2.87, "first_layer_above_highest_ceramic_atom_angstrom": 2.14, "first_layer_to_nearest_ceramic_atom": {"Sn–W": {"least_angstrom": 2.85, "mean_angstrom": 2.96, "film_atoms": 12, "film_atoms_near_the_least": 12, "near_means_within_angstrom": 0.35}, "Sn–B": {"least_angstrom": 2.33, "mean_angstrom": 2.78, "film_atoms": 12, "film_atoms_near_the_least": 4, "near_means_within_angstrom": 0.35}}, "in_the_top_angstrom_of_a_cell_of_the_bare_face": "4 B and 2 W", "area_angstrom2": 111.8, "film_principal_strains": [0.0121, -0.0057], "angle_as_laid_between_film_shortest_in_plane_bond_and_face_shortest_repeat_degrees": 13.4, "k_mesh": [3, 2, 1], "crystals": ["WB is indexed in I41/amd, with a = 3.124 Å, c = 16.869 Å, as DFT relaxed it. It started from the Crystallography Open Database's entry 9008954, which PET-MAD relaxed first."], "structure_relaxed_by_PET_MAD": {"cell_angstrom": [[-7.6, -4.273, 0.0], [3.357, -12.82, 0.0], [0.0, 0.0, 29.895]], "elements": ["W", "W", "W", "W", "W", "W", "B", "B", "B", "B", "B", "B", "W", "W", "W", "W", "W", "W", "B", "B", "B", "B", "B", "B", "W", "W", "W", "W", "W", "W", "B", "B", "B", "B", "B", "B", "W", "W", "W", "W", "W", "W", "B", "B", "B", "B", "B", "B", "W", "W", "W", "W", "W", "W", "B", "B", "B", "B", "B", "B", "W", "W", "W", "W", "W", "W", "B", "B", "B", "B", "B", "B", "W", "W", "W", "W", "W", "W", "B", "B", "B", "B", "B", "B", "W", "W", "W", "W", "W", "W", "B", "B", "B", "B", "B", "B", "Sn", "Sn", "Sn", "Sn", "Sn", "Sn", "Sn", "Sn", "Sn", "Sn", "Sn", "Sn", "Sn", "Sn", "Sn", "Sn", "Sn", "Sn", "Sn", "Sn", "Sn", "Sn", "Sn", "Sn", "Sn", "Sn", "Sn", "Sn", "Sn", "Sn", "Sn", "Sn", "Sn", "Sn", "Sn", "Sn", "Sn", "Sn", "Sn", "Sn", "Sn", "Sn", "Sn", "Sn", "Sn", "Sn", "Sn", "Sn"], "positions_angstrom": [[-5.935, -7.26, 5.686], [-3.696, -15.806, 5.686], [-4.816, -11.533, 5.686], [0.576, -5.558, 5.686], [-0.543, -1.284, 5.686], [1.695, -9.831, 5.686], [0.489, -7.843, 5.5], [-0.63, -3.57, 5.5], [1.608, -12.117, 5.5], [-5.848, -4.975, 5.501], [-3.61, -13.522, 5.501], [-4.729, -9.248, 5.501], [-3.293, -7.702, 6.635], [-4.412, -3.428, 6.635], [-2.174, -11.975, 6.635], [-2.068, -5.117, 6.636], [0.171, -13.663, 6.636], [-0.948, -9.39, 6.636], [-1.029, -7.15, 6.113], [-2.148, -2.877, 6.113], [0.09, -11.424, 6.113], [-4.326, -5.667, 6.105], [-2.088, -14.214, 6.105], [-3.207, -9.94, 6.105], [-6.496, -5.141, 7.755], [-4.258, -13.688, 7.755], [-5.376, -9.415, 7.755], [1.133, -7.679, 7.755], [0.014, -3.406, 7.755], [2.252, -11.952, 7.755], [-0.125, -5.741, 7.761], [-1.244, -1.468, 7.761], [0.994, -10.014, 7.761], [-5.237, -7.08, 7.761], [-2.999, -15.626, 7.761], [-4.118, -11.353, 7.761], [-3.826, -5.568, 8.805], [-1.588, -14.115, 8.805], [-2.707, -9.842, 8.805], [-1.536, -7.252, 8.805], [-2.655, -2.978, 8.805], [-0.417, -11.525, 8.805], [-1.43, -4.941, 8.805], [0.808, -13.488, 8.805], [-0.311, -9.214, 8.805], [-3.932, -7.879, 8.805], [-5.05, -3.606, 8.805], [-2.812, -12.152, 8.805], [-5.894, -7.261, 9.955], [-3.661, -15.806, 9.953], [-4.775, -11.53, 9.965], [0.535, -5.566, 9.962], [-0.589, -1.288, 9.951], [1.65, -9.836, 9.964], [0.425, -7.874, 9.97], [-0.702, -3.606, 9.954], [1.539, -12.146, 9.957], [-5.788, -4.948, 9.96], [-3.55, -13.489, 9.962], [-4.664, -9.218, 9.969], [-3.246, -7.678, 11.006], [-4.363, -3.413, 10.993], [-2.131, -11.955, 11.006], [-2.113, -5.14, 11.002], [0.115, -13.68, 10.99], [-0.991, -9.41, 11.007], [-0.867, -7.077, 11.033], [-1.989, -2.802, 11.033], [0.248, -11.346, 11.034], [-4.496, -5.746, 11.022], [-2.264, -14.294, 11.025], [-3.37, -10.015, 11.035], [-6.479, -5.13, 12.106], [-4.218, -13.656, 12.122], [-5.319, -9.382, 12.132], [1.082, -7.713, 12.136], [-0.016, -3.432, 12.1], [2.217, -11.984, 12.117], [-0.037, -5.698, 12.356], [-1.224, -1.468, 12.268], [1.063, -9.996, 12.37], [-5.305, -7.108, 12.362], [-3.053, -15.64, 12.276], [-4.18, -11.382, 12.348], [-3.848, -5.545, 13.175], [-1.578, -14.122, 13.154], [-2.682, -9.82, 13.18], [-1.54, -7.251, 13.189], [-2.665, -3.0, 13.176], [-0.427, -11.558, 13.191], [-1.425, -4.976, 13.152], [0.813, -13.528, 13.136], [-0.326, -9.282, 13.188], [-3.91, -7.815, 13.181], [-5.089, -3.586, 13.128], [-2.803, -12.113, 13.177], [-7.782, -7.072, 14.936], [-6.832, -11.867, 15.121], [-4.847, -6.746, 15.652], [-7.292, -18.015, 15.517], [-3.83, -13.921, 15.077], [-9.699, -12.672, 15.805], [-9.556, -9.457, 15.523], [-6.743, -14.817, 15.689], [-4.936, -9.648, 15.131], [-12.346, -7.719, 15.472], [-4.384, -16.937, 14.797], [-9.845, -15.748, 15.637], [-10.093, -8.666, 18.557], [-8.434, -14.986, 18.458], [-7.042, -9.281, 18.58], [-5.544, -3.597, 18.536], [-5.299, -15.82, 18.515], [-4.028, -10.088, 18.518], [-8.624, -6.024, 18.531], [-6.962, -12.286, 18.514], [-5.594, -6.604, 18.524], [-8.423, -18.007, 18.597], [-3.934, -13.131, 18.518], [-10.145, -11.696, 18.619], [-7.838, -6.158, 21.461], [-6.159, -12.568, 21.461], [-4.745, -6.87, 21.461], [-7.573, -18.266, 21.461], [-3.066, -13.28, 21.461], [-9.252, -11.856, 21.461], [-7.771, -9.185, 21.461], [-6.093, -15.595, 21.461], [-4.679, -9.898, 21.461], [-10.864, -8.473, 21.461], [-3.0, -16.308, 21.461], [-9.186, -14.883, 21.461], [-10.091, -8.651, 24.395], [-8.412, -15.061, 24.395], [-6.998, -9.363, 24.395], [-5.584, -3.666, 24.395], [-5.32, -15.773, 24.395], [-3.906, -10.076, 24.395], [-8.611, -5.98, 24.395], [-6.932, -12.39, 24.395], [-5.518, -6.693, 24.395], [-8.346, -18.088, 24.395], [-3.839, -13.103, 24.395], [-10.025, -11.678, 24.395]]}, "structure_relaxed_by_DFT": {"cell_angstrom": [[-7.6, -4.273, 0.0], [3.357, -12.82, 0.0], [0.0, 0.0, 29.895]], "elements": ["W", "W", "W", "W", "W", "W", "B", "B", "B", "B", "B", "B", "W", "W", "W", "W", "W", "W", "B", "B", "B", "B", "B", "B", "W", "W", "W", "W", "W", "W", "B", "B", "B", "B", "B", "B", "W", "W", "W", "W", "W", "W", "B", "B", "B", "B", "B", "B", "W", "W", "W", "W", "W", "W", "B", "B", "B", "B", "B", "B", "W", "W", "W", "W", "W", "W", "B", "B", "B", "B", "B", "B", "W", "W", "W", "W", "W", "W", "B", "B", "B", "B", "B", "B", "W", "W", "W", "W", "W", "W", "B", "B", "B", "B", "B", "B", "Sn", "Sn", "Sn", "Sn", "Sn", "Sn", "Sn", "Sn", "Sn", "Sn", "Sn", "Sn", "Sn", "Sn", "Sn", "Sn", "Sn", "Sn", "Sn", "Sn", "Sn", "Sn", "Sn", "Sn", "Sn", "Sn", "Sn", "Sn", "Sn", "Sn", "Sn", "Sn", "Sn", "Sn", "Sn", "Sn", "Sn", "Sn", "Sn", "Sn", "Sn", "Sn", "Sn", "Sn", "Sn", "Sn", "Sn", "Sn"], "positions_angstrom": [[-5.935, -7.26, 5.686], [-3.696, -15.806, 5.686], [-4.816, -11.533, 5.686], [0.576, -5.558, 5.686], [-0.543, -1.284, 5.686], [1.695, -9.831, 5.686], [0.489, -7.843, 5.5], [-0.63, -3.57, 5.5], [1.608, -12.117, 5.5], [-5.848, -4.975, 5.501], [-3.61, -13.522, 5.501], [-4.729, -9.248, 5.501], [-3.293, -7.702, 6.635], [-4.412, -3.428, 6.635], [-2.174, -11.975, 6.635], [-2.068, -5.117, 6.636], [0.171, -13.663, 6.636], [-0.948, -9.39, 6.636], [-1.029, -7.15, 6.113], [-2.148, -2.877, 6.113], [0.09, -11.424, 6.113], [-4.326, -5.667, 6.105], [-2.088, -14.214, 6.105], [-3.207, -9.94, 6.105], [-6.496, -5.141, 7.755], [-4.258, -13.688, 7.755], [-5.376, -9.415, 7.755], [1.133, -7.679, 7.755], [0.014, -3.406, 7.755], [2.252, -11.952, 7.755], [-0.125, -5.741, 7.761], [-1.244, -1.468, 7.761], [0.994, -10.014, 7.761], [-5.237, -7.08, 7.761], [-2.999, -15.626, 7.761], [-4.118, -11.353, 7.761], [-3.826, -5.568, 8.805], [-1.588, -14.115, 8.805], [-2.707, -9.842, 8.805], [-1.536, -7.252, 8.805], [-2.655, -2.978, 8.805], [-0.417, -11.525, 8.805], [-1.43, -4.941, 8.805], [0.808, -13.488, 8.805], [-0.311, -9.214, 8.805], [-3.932, -7.879, 8.805], [-5.05, -3.606, 8.805], [-2.812, -12.152, 8.805], [-5.902, -7.26, 9.946], [-3.672, -15.798, 9.941], [-4.787, -11.527, 9.962], [0.545, -5.562, 9.955], [-0.577, -1.289, 9.942], [1.662, -9.833, 9.956], [0.432, -7.87, 9.96], [-0.69, -3.601, 9.951], [1.551, -12.141, 9.954], [-5.804, -4.948, 9.958], [-3.561, -13.487, 9.962], [-4.671, -9.218, 9.964], [-3.238, -7.679, 10.996], [-4.371, -3.412, 11.002], [-2.129, -11.949, 10.997], [-2.117, -5.134, 10.997], [0.118, -13.672, 10.988], [-0.994, -9.4, 10.99], [-0.866, -7.068, 11.006], [-1.994, -2.794, 11.011], [0.245, -11.338, 11.018], [-4.498, -5.748, 11.003], [-2.261, -14.288, 10.998], [-3.371, -10.017, 11.017], [-6.471, -5.105, 12.096], [-4.212, -13.638, 12.121], [-5.321, -9.365, 12.118], [1.085, -7.717, 12.121], [-0.03, -3.437, 12.102], [2.205, -11.995, 12.105], [-0.016, -5.708, 12.369], [-1.225, -1.471, 12.239], [1.07, -10.011, 12.364], [-5.31, -7.08, 12.329], [-3.067, -15.629, 12.269], [-4.182, -11.358, 12.346], [-3.833, -5.543, 13.157], [-1.583, -14.104, 13.125], [-2.666, -9.803, 13.159], [-1.554, -7.244, 13.16], [-2.673, -2.992, 13.166], [-0.45, -11.54, 13.173], [-1.421, -4.966, 13.144], [0.808, -13.513, 13.148], [-0.322, -9.265, 13.183], [-3.919, -7.815, 13.196], [-5.082, -3.576, 13.141], [-2.797, -12.1, 13.196], [-7.691, -7.073, 14.934], [-6.664, -12.041, 15.038], [-4.778, -6.699, 15.646], [-7.341, -18.07, 15.486], [-3.87, -13.808, 15.096], [-9.64, -12.581, 15.755], [-9.555, -9.397, 15.455], [-6.711, -15.005, 15.762], [-5.023, -9.552, 15.054], [-12.462, -7.667, 15.45], [-4.45, -16.909, 14.77], [-9.883, -15.56, 15.643], [-9.978, -8.792, 18.404], [-8.305, -15.043, 18.433], [-6.928, -9.365, 18.476], [-5.416, -3.67, 18.515], [-5.189, -15.925, 18.408], [-3.982, -10.2, 18.312], [-8.634, -6.097, 18.339], [-6.946, -12.335, 18.382], [-5.636, -6.636, 18.444], [-8.419, -18.034, 18.445], [-3.896, -13.246, 18.298], [-10.174, -11.799, 18.548], [-7.824, -6.183, 21.341], [-6.146, -12.593, 21.341], [-4.732, -6.896, 21.341], [-7.56, -18.291, 21.341], [-3.053, -13.306, 21.341], [-9.238, -11.881, 21.341], [-7.758, -9.21, 21.341], [-6.08, -15.62, 21.341], [-4.665, -9.923, 21.341], [-10.851, -8.498, 21.341], [-2.987, -16.333, 21.341], [-9.172, -14.908, 21.341], [-10.078, -8.676, 24.274], [-8.399, -15.086, 24.274], [-6.985, -9.388, 24.274], [-5.571, -3.691, 24.274], [-5.306, -15.798, 24.274], [-3.892, -10.101, 24.274], [-8.597, -6.006, 24.274], [-6.919, -12.416, 24.274], [-5.505, -6.718, 24.274], [-8.333, -18.113, 24.274], [-3.826, -13.128, 24.274], [-10.012, -11.703, 24.274]]}, "work_of_adhesion_is_capped": "The calculated work to part is larger than the metal's own work of cohesion, so the work of adhesion is the latter. The work to part is the interface's, and a margin of under about 0.1 J/m² doesn't settle which would break first.", "notes_on_the_results": {"warnings": ["The first layer's atoms have moved sideways against one another by 0.9 Å in rms, so that layer has turned or rearranged under the rest of the film, and the results are for that structure. In PET-MAD this placing takes 1.33 J/m² to part, against a median of 1.31 for all 16."]}, "run_times": ["search of a film's placings with PET-MAD (144 atoms): 143 s on 16 vCPUs (AMD EPYC).", "r²SCAN+rVV10 relaxation of a slab, 5 runs (48 to 144 atoms): 56 to 905 s each on 16 vCPUs (AMD EPYC, Intel Xeon)."]}